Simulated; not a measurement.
{"formula": "La6Bi2AsSe3", "space_group": "C2/m", "property": "Bader charges", "method": {"name": "r²SCAN+rVV10, with Bader's analysis of the density", "program": "our DFT code", "known_error": "In our tests on over 100 crystals, our DFT code's and VASP's mean charges of an element differed by 0.01 e in the median, and by about 0.3 e at most, in perchlorates, where our DFT code's match a calculation with all the electrons."}, "notes": ["A Bader charge is not an oxidation state: in a salt it's usually smaller, and in an alloy it also counts how the atoms share the space.", "Our own script averages the atoms' charges, and gives any maximum of the density on a bond between two like atoms of a non-metal or metalloid to those atoms.", "Electrons between the atoms, as in an electride, count as an atom's unless the density has a maximum there.", "The values leave out spin–orbit coupling."], "values": {"mean_charges_e": {"La": 1.57, "Bi": -1.58, "As": -1.83, "Se": -1.47}, "mean_basin_volumes_Å3": {"La": 24.1, "Bi": 43.6, "As": 36.5, "Se": 34.7}}, "structure": {"cell": {"a": 19.321, "b": 4.445, "c": 8.89, "beta": 102.75}, "sites": [["La", "4i", 0.1619, 0, 0.5942], ["La", "4i", 0.1625, 0, 0.0708], ["La", "4i", 0.4961, 0, 0.2378], ["Bi", "4i", 0.3333, 0, 0.665], ["As", "2a", 0, 0, 0], ["Se", "2c", 0, 0, 0.5], ["Se", "4i", 0.3313, 0, 0.1644]], "relaxed_in": "r²SCAN+rVV10", "starting_structure": "a calculated one from the Alexandria database"}, "ground_state": {"method": "r²SCAN+rVV10", "program": "our DFT code", "energy_above_hull_meV_per_atom": 33, "magnetic_order": "none"}, "run_times": {"this_property": ["Our DFT code, r²SCAN+rVV10 single point with Bader charges (12 atoms, 270 k-points): 23 s on 16 vCPUs (AMD EPYC)."]}}